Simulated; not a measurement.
{"title": "On fluorinated bixbyite In₂O₃(111), with 3.4 F per nm², one In atom takes 1 TMEDA", "sort": "ligand addition", "process": "A model of a step in thermal atomic layer etching. Materials and reagents are varied systematically, so this pair needn't be a known or workable etch.", "surface": "fluorinated bixbyite In₂O₃(111), with 3.4 F per nm². The reacting atom is one of the top In atoms, chosen for its bonds to F. It starts with 3 O and 3 F as neighbours, of which no F is terminal.", "notation": "Each energy is that of its equation's right side less the left, so it's negative where energy is released. What isn't in square brackets is a gas. TMEDA is tetramethylethylenediamine.", "series": [{"series": "On fluorides and fluorinated surfaces, a metal atom takes 1 TMEDA", "what_changes": "the surface", "here": "fluorinated bixbyite In₂O₃(111), with 3.4 F per nm²"}, {"series": "On fluorinated bixbyite In₂O₃(111), with 3.4 F per nm², one In atom takes 1 of a neutral base", "what_changes": "the ligand", "here": "TMEDA"}], "method": {"slab": "The slab was cut from the bulk crystal, with 3 trilayers, of which the lowest is held. Some of the top layer's O were each exchanged for two F, at places that were sought with the learned potential PET-MAD and ranked in r²SCAN+rVV10. Its back has the same ending, which is held too. For this record DFT relaxed all but the 43 held atoms of the slab's 126 (In₄₈O₆₆F₁₂), in a periodic cell of 14.32 by 14.32 Å at 120° (1.78 nm²) that is 27.5 Å high.", "dft": "Plane-wave PAW DFT in our DFT code, with a cutoff of 570 eV (around which the plane waves fade out), a 2×2 mesh of k-points shifted from Γ by 0.5 and 0.5 of a step, Gaussian smearing of 0.02 eV and a dipole correction. Each gas is one molecule in a box, at the same cutoff. Structures were converged on r²SCAN+rVV10's own forces, to 0.03 eV/Å unless a doubt says otherwise, by our optimiser, in which a learned potential only chooses the next point. Each energy is then a single point with a search for lower electronic states, magnetic ones included. The values in HSE06-D3(BJ), rev-vdW-DF2, RPBE and ωB97M-V are such single points on r²SCAN+rVV10's structures, and not those methods' own minima or saddles. RPBE has no dispersion term, so can put a state that dispersion binds, as it does a large adsorbed molecule, far too high.", "search": "Each changed surface was searched with the potential PET-MAD-S 1.6, learned from r²SCAN without spin, with D3(BJ) added, in 576 relaxations from random starts, short hot dynamics, ligands placed anew and hops of anions. Only forms in which every ligand is whole and bonded to the reacting atom, and no other metal atom has moved by over 1.6 Å, were counted. Those counts include a deeper search, from new starts and with more moves of anions, for the surface without its In atom and 3 F. The vacancy was also searched without the limit on moves, which gained 0.1 eV at most. Molecules' shapes and spins were searched with the learned potential OrbMol-v2. DFT relaxed the lowest one or few of each, and its own lowest is given. A lower form may exist."}, "known_errors": ["This sort of step hasn't been checked against measurements on surfaces.", "A search with twice the effort and another seed led DFT to a form of one of the changed surfaces over 0.1 eV lower in 11 of 46 repeated cases (by up to 1.33 eV). Those repeats were made without any deeper search. On halides, slabs with 1.5 to 2.1 times the atoms changed 12 cases' energies by 0.076 eV on average (2.1% of their mean size), and by at most 0.22. VASP, on the same structures and where it found the same total moments, changed 26 cases' energies by 0.035 eV on average (1.3% of their mean size), and by at most 0.18. A finer k-mesh changed 24 cases' energies by 0.007 eV on average (0.2% of their mean size), and by at most 0.08.", "With two or more ligands on the atom, one search alone can miss a far lower form. ", "Molecules and crystals passed our check of the changes between like cases, against measured or tabulated enthalpies, which include the vibrations that these energies lack. r²SCAN+rVV10's mean errors, with their shares of the enthalpies' mean size, were 0.17 eV (5%) for 19 sublimations of halides, 0.10 eV (9%) for 13 gaseous dimers and adducts, 0.31 eV (33%) for 9 gas reactions that each exchange two to four F for Cl (half of it from InF₃ alone) and 0.33 eV (35%) for 4 reactions that form gaseous acetylacetonates. In the first two groups its values mostly lie above the enthalpies. On r²SCAN+rVV10's structures the four shares were 4, 8, 50 and 52% in HSE06-D3(BJ); 11, 10, 39 and 46% in rev-vdW-DF2; 43, 42, 41 and 53% in RPBE; 4, 5, 35 and 24% in ωB97M-V.", "Energies are electronic ones, extrapolated to no smearing, with no zero-point, thermal or entropy terms and no spin–orbit coupling. They hold for this slab and coverage, and the slab's size wasn't varied for this case.", "These are differences between minima. No barrier was calculated, nor any decomposition of the ligands, and each gas is the one written molecule, though some would condense or form larger ones."], "values": [{"quantity": "energy for the atom to leave as its plain halide", "definition": "[the starting surface] → [the surface without its In atom and 3 F] + InF₃", "eV": {"r²SCAN+rVV10": 6.65, "HSE06-D3(BJ)": 6.17, "rev-vdW-DF2": 5.54, "RPBE": 3.88, "ωB97M-V": 6.68}, "agreement": "The 4 methods with dispersion agree on the sign, and span 1.14 eV, or 17% of r²SCAN+rVV10's value. RPBE, without dispersion, has the same sign as r²SCAN+rVV10."}, {"quantity": "energy of the whole removal from this site", "definition": "[the starting surface] + TMEDA → [the surface without its In atom and 3 F] + InF₃(TMEDA)", "eV": {"r²SCAN+rVV10": 4.1, "HSE06-D3(BJ)": 3.86, "rev-vdW-DF2": 3.32, "RPBE": 2.38, "ωB97M-V": 4.2}, "agreement": "The 4 methods with dispersion agree on the sign, and span 0.88 eV, or 21% of r²SCAN+rVV10's value. RPBE, without dispersion, has the same sign as r²SCAN+rVV10."}], "notes": ["In 144 relaxations, from the site as it was prepared, the potential found no minimum for the In atom with 1 TMEDA on it, or for a state on the way to it. Most often a ligand was no longer bonded to the reacting atom. So the values that need it aren't given."], "states": {"about": "All of these are r²SCAN+rVV10's, unless a key names another method. An atom's number is its place in the cell, and a bonded neighbour is any atom within about 1.3 times the sum of the covalent radii. A slab's gap and edges are those of the whole thin slab at its k-points, surface states and underside included, so they aren't the material's own. Those points omit Γ, so they can overstate even the slab's gap, and serve only to compare states. Where a molecule has no bound empty level, its LUMO is a state of its box. The dipole is the whole cell's, and is positive where its positive end is on top. Numbers differ from state to state. Positions are those of the reacting atom, its ligands and their bonded neighbours, or of the atoms around a vacancy, with the vacuum along +z.", "each": [{"state": "the starting surface", "formula": "In₄₈O₆₆F₁₂", "bonded_neighbours_Å": {"In102": "O85 2.11, O86 2.11, O84 2.11, F122 2.22, F123 2.22, F121 2.22"}, "bonds_that_tie_it_to_the_surface_Å": {"In102": [2.11, 2.11, 2.11, 2.22, 2.22, 2.22]}, "bader_charges_e": {"In102": 2.03}, "gap_eV": {"r²SCAN+rVV10": 1.99, "HSE06-D3(BJ)": 2.96}, "band_edges_from_the_vacuum_eV": {"r²SCAN+rVV10": {"highest_filled": -7.25, "lowest_empty": -5.26}, "HSE06-D3(BJ)": {"highest_filled": -7.94, "lowest_empty": -4.98}}, "dipole_e_Å": 0.04, "positions_Å": "O84 15.99 0.97 12.30; O85 14.33 -1.93 12.30; O86 12.65 0.96 12.30; In102 14.32 0.00 13.16; F121 14.38 1.89 14.32; F122 12.66 -0.89 14.32; F123 15.92 -0.99 14.32"}, {"state": "TMEDA", "formula": "C₆H₁₆N₂", "bader_charges_e": {"N6": -1.03}}, {"state": "the surface without its In atom and 3 F", "formula": "In₄₇O₆₆F₉", "other_starts_relaxed_by_dft_lie_higher_by_eV": [0.38, 0.4, 0.47], "bonded_neighbours_Å": {"O86": "In110 2.06, In61 2.08, In100 2.13", "O85": "In109 2.06, In59 2.08, In101 2.13", "O84": "In108 2.06, In60 2.08, In99 2.13", "F120": "In110 2.12, In101 2.21", "F121": "In109 2.12, In99 2.21", "In110": "O86 2.06, O92 2.15, O89 2.15, O117 2.16, F120 2.12", "In109": "O85 2.06, O91 2.15, O88 2.15, O119 2.16, F121 2.12", "In108": "O84 2.06, O90 2.15, O87 2.15, O118 2.16, F122 2.12"}, "gap_eV": {"r²SCAN+rVV10": 1.71, "HSE06-D3(BJ)": 2.71}, "dipole_e_Å": 0.43, "positions_Å": "O84 16.06 0.93 12.23; O85 14.26 -1.97 12.23; O86 12.65 1.04 12.23; In108 16.14 2.71 13.27; In109 15.75 -2.93 13.27; In110 11.07 0.22 13.27; F120 12.13 -1.15 14.48; F121 16.41 -1.32 14.48"}, {"state": "InF₃(TMEDA)", "formula": "InC₆H₁₆N₂F₃", "bonded_neighbours_Å": {"In1": "F4 1.98, F3 1.98, F2 1.99, N5 2.35, N10 2.36"}, "bader_charges_e": {"In1": 2.0, "F2": -0.77, "F3": -0.76, "F4": -0.75, "N5": -1.07, "N10": -1.07}, "homo_lumo_gap_eV": {"r²SCAN+rVV10": 5.49, "HSE06-D3(BJ)": 6.46}, "positions_Å": "In1 7.57 10.13 8.66; F2 9.04 11.23 7.88; F3 6.48 9.40 7.18; F4 6.26 10.93 9.90; N5 8.91 10.02 10.59; C6 8.18 9.46 11.73; C7 9.34 11.39 10.90; C8 10.07 9.20 10.20; C9 9.62 7.87 9.60; N10 8.71 8.07 8.46; C11 9.47 8.25 7.20; C12 7.78 6.94 8.31; H13 7.33 10.10 11.94; H14 7.80 8.46 11.50; H15 8.83 9.39 12.61; H16 9.83 11.82 10.03; H17 10.01 11.40 11.77; H18 8.45 11.98 11.13; H19 10.72 9.01 11.06; H20 10.63 9.77 9.46; H21 10.50 7.29 9.29; H22 9.10 7.28 10.35; H23 8.76 8.47 6.40; H24 10.14 9.10 7.29; H25 10.03 7.34 6.96; H26 7.10 7.16 7.49; H27 8.32 6.01 8.11; H28 7.20 6.82 9.22"}, {"state": "InF₃", "formula": "InF₃", "bonded_neighbours_Å": {"In1": "F4 1.92, F3 1.92, F2 1.92"}, "bader_charges_e": {"In1": 2.05, "F4": -0.68}}]}, "run_times": ["r²SCAN+rVV10 relaxation in our DFT code, with the learned potential PET-MAD choosing the steps, 9 runs (122 to 126 atoms): 87 to 196 s each on 16 vCPUs (AMD EPYC).", "r²SCAN+rVV10 single point in our DFT code, with a search for lower electronic states, 9 runs (122 to 126 atoms): 194 to 321 s each on 16 vCPUs (AMD EPYC).", "search for low forms with the learned potential PET-MAD and D3(BJ), 5 runs (122 to 126 atoms): 916 to 3,901 s each on 16 vCPUs (AMD EPYC, Intel Xeon).", "search for low forms with the learned potential PET-MAD and D3(BJ) (126 atoms): 1,986 s on 32 vCPUs (AMD EPYC).", "rev-vdW-DF2 single point in our DFT code, with a search for lower electronic states, 3 runs (122 to 126 atoms): 163 to 205 s each on 16 vCPUs (AMD EPYC).", "RPBE single point in our DFT code, with a search for lower electronic states, 3 runs (122 to 126 atoms): 143 to 189 s each on 16 vCPUs (AMD EPYC).", "HSE06-D3(BJ) single point in our DFT code, with a search for lower electronic states, 2 runs (122 to 126 atoms): 30 to 31 s each on one H200.", "ωB97M-V single point in our DFT code, with a search for lower electronic states, 2 runs (122 to 126 atoms): 99 to 112 s each on one H200.", "search for a molecule's low forms with the learned potential OrbMol-v2, 3 runs (4 to 28 atoms): 20 to 60 s each on 8 vCPUs (AMD EPYC).", "r²SCAN+rVV10 relaxation of a molecule in our DFT code, with the learned potential OrbMol-v2 choosing the steps, 3 runs (4 to 28 atoms): 20 to 66 s each on 16 vCPUs (AMD EPYC, Intel Xeon).", "r²SCAN+rVV10 single point of a molecule in our DFT code, with a search for lower electronic states, 2 runs (4 to 24 atoms): 34 to 62 s each on 8 vCPUs (AMD EPYC).", "rev-vdW-DF2 single point of a molecule in our DFT code, with a search for lower electronic states, 2 runs (4 to 24 atoms): 21 to 32 s each on 8 vCPUs (AMD EPYC).", "RPBE single point of a molecule in our DFT code, with a search for lower electronic states, 2 runs (4 to 24 atoms): 11 to 18 s each on 8 vCPUs (AMD EPYC).", "HSE06-D3(BJ) single point of a molecule in our DFT code, with a search for lower electronic states (24 atoms): 14 s on one H200.", "ωB97M-V single point of a molecule in our DFT code, with a search for lower electronic states (24 atoms): 26 s on one H200.", "HSE06-D3(BJ) single point in our DFT code, with a search for lower electronic states (122 atoms): 34 s on one H100.", "ωB97M-V single point in our DFT code, with a search for lower electronic states (122 atoms): 114 s on one H100.", "r²SCAN+rVV10 single point of a molecule in our DFT code, with a search for lower electronic states (28 atoms): 41 s on 16 vCPUs (AMD EPYC).", "rev-vdW-DF2 single point of a molecule in our DFT code, with a search for lower electronic states (28 atoms): 69 s on 16 vCPUs (Intel Xeon).", "RPBE single point of a molecule in our DFT code, with a search for lower electronic states (28 atoms): 46 s on 16 vCPUs (Intel Xeon).", "HSE06-D3(BJ) single point of a molecule in our DFT code, with a search for lower electronic states (28 atoms): 165 s on 16 vCPUs (Intel Xeon).", "ωB97M-V single point of a molecule in our DFT code, with a search for lower electronic states (28 atoms): 137 s on 16 vCPUs (AMD EPYC).", "HSE06-D3(BJ) single point of a molecule in our DFT code, with a search for lower electronic states (4 atoms): 23 s on 8 vCPUs (AMD EPYC).", "ωB97M-V single point of a molecule in our DFT code, with a search for lower electronic states (4 atoms): 58 s on 8 vCPUs (AMD EPYC)."]}